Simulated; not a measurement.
{"formula": "Cs4KHg3F12", "space_group": "Im-3m", "property": "relaxed structure and formation energy", "method": {"name": "r²SCAN", "program": "dft", "known_error": "On oxides and halides in our tests, it missed measured formation enthalpies by 0.07 eV per atom and volumes by 1% on average. Its competing phases and elements may have used any of our builds. Put on one zero, their energies agreed within 0.13 meV per atom in nine of ten, but about one magnetic run in fifty ended in another state."}, "notes": ["A learned potential took the relaxation's first steps, and DFT finished it. No distortion of lower symmetry was looked for, except any that an order of spins or orbitals brings, so the crystal may be unstable against one.", "The values with spin–orbit coupling rest on a further run, with no atom moved and the spins started along c. All the others leave it out.", "The hull is built from a list of measured and predicted phases of these elements, in the same method. Most of those were relaxed by a learned potential and then loosely by DFT, which in a few left the potential's cell as it was.", "The states at the Fermi level are averaged over about 0.1 eV.", "A label such as F1 counts that element's sites, in the structure's order.", "The formation energy is relative to bcc Cs, bcc K, solid Hg and F₂ molecules.", "Our list of phases has no other structure of this formula, so none was compared.", "Without a U, r²SCAN can turn an insulating oxide or halide with moments into a metal.", "r²SCAN can give a metal moments that are too large, or that the real one lacks, and can choose the wrong order."], "caution": "Some of these results are doubtful; see the notes after them.", "values": {"formation_energy_eV_per_atom": -2.299, "energy_above_hull_meV_per_atom": 0, "cohesive_energy_eV_per_atom": 3.07, "band_gap_eV": 0.0, "states_at_fermi_level_per_eV_per_atom": 0.3, "unenhanced_sommerfeld_coefficient_mJ_per_K2_per_mol_of_atoms": 0.7, "density_g_per_cm3": 5.84, "volume_Å3_per_atom": 19.91, "magnetic_order": "ferromagnetic", "kind_of_order_is_decided_in_this_method": false, "net_moment_μB_per_formula_unit": 1.0, "formation_energy_with_spin_orbit_eV_per_atom": -2.296, "band_gap_with_spin_orbit_eV": 0.0, "states_at_fermi_level_with_spin_orbit_per_eV_per_atom": 0.31, "dimensions_of_bonding": 3, "is_polar": false, "nearest_neighbours_Å": {"Hg–F": 2.12, "K–F": 2.51, "Cs–F": 3.28}, "neighbours": {"Cs": "12 F at 3.28 Å [CsF₁₂ cuboctahedron]", "K": "6 F at 2.51 Å [KF₆ octahedron]", "Hg": "6 F (2 at 2.12 and 4 at 2.32 Å) [HgF₆ octahedron]", "F1": "2 Hg at 2.32 Å (180° apart) and 4 Cs at 3.28 Å", "F2": "1 Hg at 2.12 Å, 1 K at 2.51 Å and 4 Cs at 3.28 Å"}, "lowest_mixture_of_other_formulas": [{"formula": "Cs3KHg2F9", "space_group": "P-3m1", "share_of_atoms": 0.75, "formation_energy_eV_per_atom": -2.311, "structure_is_from": "Alexandria"}, {"formula": "CsHgF3", "space_group": "Pm-3m", "share_of_atoms": 0.25, "formation_energy_eV_per_atom": -2.203, "structure_is_from": "the Materials Project"}], "energy_above_that_mixture_meV_per_atom": -14}, "structure": {"cell": {"a": 9.269}, "sites": [["Cs", "8c", 0.25, 0.25, 0.25], ["K", "2a", 0, 0, 0], ["Hg", "6b", 0, 0.5, 0.5], ["F", "12d", 0.25, 0, 0.5], ["F", "12e", 0.2709, 0, 0]], "relaxed_in": "r²SCAN", "before_relaxation": {"source": "a calculated one from the Alexandria database", "space_group": "Im-3m", "cell": {"a": 9.447}, "sites": [["Cs", "8c", 0.25, 0.25, 0.25], ["K", "2a", 0, 0, 0], ["Hg", "6b", 0, 0.5, 0.5], ["F", "12d", 0.25, 0, 0.5], ["F", "12e", 0.2707, 0, 0]]}}, "notes_on_the_results": {"notes": ["A rougher run with slight opposed spins ended close enough in energy to parallel spins that those may not be the lowest, so the kind of order isn't decided.", "Through its 6 F, Hg shares corners with 4 Hg (Hg–F–Hg 180°). That count leaves out Cs and K.", "The relaxed crystal is itself among the listed phases, one from Alexandria.", "Its Fermi level lies about 0.2 eV below a gap of about 2.8 eV, with 1 hole between them for every 20 atoms. A functional without exact exchange, or a high symmetry, can spread out a carrier that the real crystal traps."]}, "run_times": {"relaxation_and_ground_state": ["The learned potential PET-MAD, first guess at the structure, which DFT may not use (20 atoms): 11 s on 4 vCPUs (Intel Xeon).", "r²SCAN single point, 9 runs: from 11 s (20 atoms, 4×4×4 k-mesh, spin-polarised, light settings) to 49 s (20 atoms, 6×6×6 k-mesh, spin-polarised) on 4 vCPUs, summing to 3.8 min.", "r²SCAN relaxation (20 atoms, 5×5×5 k-mesh, spin-polarised, 4 steps): 25 s on 4 vCPUs (AMD EPYC 9R45).", "r²SCAN single point with band energies, 2 runs (20 atoms, 6×6×6 k-mesh, spin-polarised): 38 s (bands at 7 k-points) and 1.8 min (bands at 29 k-points) on 4 vCPUs.", "r²SCAN single point with density of states (20 atoms, 4×4×4 k-mesh, 8×8×8 k-mesh for the density of states, spin-polarised): 44 s on 4 vCPUs (Intel Xeon 6975P-C).", "r²SCAN+SOC single point with density of states (20 atoms, 4×4×4 k-mesh, 8×8×8 k-mesh for the density of states): 6 s on one H100 GPU.", "Together these used 30 vCPU-minutes and 6 s of an H100."]}}